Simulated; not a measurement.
{"formula": "Ag2Pt3Se8", "space_group": "C2/m", "property": "electric field gradients and quadrupole couplings", "method": {"name": "r²SCAN", "program": "dft", "known_error": "In our tests on 74 crystals, 83 quadrupole couplings of various elements lay typically 10% from the measured ones, and within 25% four times in five, though small ones can be far off."}, "notes": ["The gradients are for atoms at rest. Vzz is the tensor's principal value of largest size. A site's number counts its element's sites in the structure's order.", "Spin–orbit coupling is left out, which can move the gradients at and beside Pt. In our tests it moved some heavy elements' by next to nothing, and Bi's in Bi₂Se₃ by over half."], "caution": "Some of these results are doubtful; see the notes after them.", "values": {"sites": {"Ag": {"Vzz_1e21_V_per_m2": -3.17, "asymmetry": 0.03, "Vzz_axis": "at 85° to its shortest bond (to Se)"}, "Pt1": {"Vzz_1e21_V_per_m2": null}, "Pt2": {"Vzz_1e21_V_per_m2": null}, "Se1": {"Vzz_1e21_V_per_m2": -6.46, "asymmetry": 0.16}, "Se2": {"Vzz_1e21_V_per_m2": -28.5, "asymmetry": 0.19}, "Se3": {"Vzz_1e21_V_per_m2": -16.1, "asymmetry": 0.23}}}, "structure": {"cell": {"a": 12.503, "b": 7.436, "c": 6.559, "beta": 102.31}, "sites": [["Ag", "4i", 0.2916, 0, 0.9076], ["Pt", "2a", 0, 0, 0], ["Pt", "4h", 0, 0.2474, 0.5], ["Se", "4i", 0.1068, 0, 0.3723], ["Se", "4i", 0.3834, 0, 0.577], ["Se", "8j", 0.1166, 0.2255, 0.8611]], "relaxed_in": "r²SCAN", "starting_structure": "a calculated one from the Alexandria database"}, "ground_state": {"method": "r²SCAN", "program": "dft", "energy_above_hull_meV_per_atom": 87, "magnetic_order": "none"}, "notes_on_the_results": {"notes": ["In 10²¹ V/m², Vzz comes out as +4.56 (asymmetry 1.00) at Pt1 and +5.75 (asymmetry 0.83) at Pt2. That isn't given as a value, since it's what is left of large parts that cancel, on which our codes have disagreed.", "By Löwdin's projections, Ag's d orbitals hold 9.78 electrons, and dxy + dx²−y² − (dxz + dyz)/2 − dz² is −0.04, with z along the axis of Vzz. These counts move charge from anions to cations, so they compare only between sites with like neighbours, and to about 0.03 electron. A positive imbalance makes Vzz more positive, but uneven p orbitals, which aren't counted, often outweigh it.", "At Se1, Se2 and Se3, a coarser mesh of k-points may change the gradient by up to a quarter, or by 0.04 × 10²¹ V/m² where it is small.", "Where the asymmetry is near 1, Vzz's sign and axis say little."]}, "run_times": {"this_property": ["r²SCAN single point with electric field gradients, 2 runs (13 atoms): 10 s (336 k-points) and 44 s (675 k-points) on 16 vCPUs.", "r²SCAN single point (13 atoms, 336 k-points): 37 s on 16 vCPUs (Intel Xeon).", "Together these used 24 vCPU-minutes."]}}